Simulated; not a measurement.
{"formula": "KGaH4", "space_group": "Pnma", "property": "electronic permittivity and Born charges", "method": {"name": "HSE06 perturbation theory, with the ions held, on the structure from r²SCAN", "program": "our DFT code", "known_error": "In our tests of HSE06 on 19 crystals without moments, the electronic permittivity was typically 2% from the measured one, and at worst 35% too low."}, "notes": ["The indices and the reflectance, at normal incidence, hold well below the gap and above the vibrations, and the polarisability is by Clausius and Mossotti's relation. A single permittivity is a mean over directions, and the single index and the reflectance follow from the mean electronic permittivity. The principal indices are listed lowest first, and the birefringence is their spread.", "Tensors have x along a and y in the plane of a and b, and a Born tensor is that of the atom at its site's listed position, with a row for each direction of the field. An element's sites are numbered in the structure's order.", "The structure's stability wasn't tested in HSE06.", "The remaining notes are on the crystal's structure and ground state.", "The gap in r²SCAN is typically 20 to 30% too narrow, by our tests."], "structure": {"cell": {"a": 8.944, "b": 5.511, "c": 7.213}, "sites": [["K", "4c", 0.1793, 0.25, 0.1651], ["Ga", "4c", 0.0668, 0.25, 0.6905], ["H", "4c", 0.1998, 0.25, 0.546], ["H", "4c", 0.4078, 0.25, 0.904], ["H", "8d", 0.0835, 0.0175, 0.8198]], "relaxed_in": "r²SCAN", "starting_structure": "a measured one, of the deuterated compound, from the Crystallography Open Database"}, "values": {"electronic_permittivity": 2.68, "refractive_index": 1.64, "principal_refractive_indices": [1.632, 1.636, 1.641], "birefringence": 0.009, "reflectance_below_the_gap": 0.058, "electronic_polarisability_Å3_per_formula_unit": 7.61, "electronic_permittivity_tensor": [[2.68, 0, 0], [0, 2.69, 0], [0, 0, 2.66]], "born_charges_e": [{"site": "K", "mean": 1.16, "tensor": [[1.16, 0, -0.11], [0, 1.17, 0], [-0.09, 0, 1.16]]}, {"site": "Ga", "mean": 1.23, "tensor": [[1.22, 0, 0.1], [0, 1.26, 0], [0.02, 0, 1.22]]}, {"site": "H1", "mean": -0.59, "tensor": [[-0.65, 0, 0.15], [0, -0.49, 0], [0.19, 0, -0.64]]}, {"site": "H2", "mean": -0.59, "tensor": [[-0.78, 0, 0.17], [0, -0.47, 0], [0.16, 0, -0.52]]}, {"site": "H3", "mean": -0.61, "tensor": [[-0.48, 0.03, -0.05], [0.02, -0.74, 0.2], [-0.02, 0.18, -0.61]]}]}, "ground_state": {"method": "r²SCAN", "program": "our DFT code", "energy_above_hull_meV_per_atom": 0, "magnetic_order": "none"}, "notes_on_the_results": {"notes": ["The remaining notes are on the crystal's structure and ground state.", "An estimate puts this formula's other structure higher. It rests on a stored DFT result in ABINIT's r²SCAN, shifted by a fit to the scale of our DFT code's r²SCAN. Only the shift depends on a structure that a learned potential relaxed."]}, "run_times": {"this_property": ["Our DFT code, HSE06 single point (24 atoms, 8 k-points): 7 s on 16 vCPUs (AMD EPYC).", "Our DFT code, HSE06 DFPT permittivity and Born charges with their ground state (24 atoms, 8 k-points, further k-points of its own for the field's response): 35 s on 16 vCPUs (AMD EPYC).", "Together these used 11 vCPU-minutes."]}}